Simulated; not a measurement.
{"formula": "CsNpTe2Cl", "space_group": "P2_1/m", "property": "effective masses", "method": {"name": "r²SCAN+rVV10 without spin–orbit coupling or phonons, as the bare bands' conductivity masses, averaged over each edge's carriers at 300 K", "program": "The DFT code and BoltzTraP2 26.3.1"}, "notes": ["A carrier's mass is the harmonic mean over directions.", "The distance to the next band is the least at one k-point, among the states within 0.1 eV of the edge.", "The masses are averaged over magnetic domains.", "The moments are held in their order, which a real crystal may have lost at 300 K. Another order, even of nearly the same energy, can halve or double a heavy mass.", "Values are capped at 50 mₑ. A heavier mass is only rough, and the interpolation's noise can make it far too light.", "In reality an actinide's 5f bands are much changed by spin–orbit coupling and by correlation, which are left out, so the figures for any edge that is made of them are only a rough guide.", "The remaining notes are on the crystal's structure and ground state.", "A partly filled 5f shell has several states in r²SCAN, and a calculation can end in one that is up to 0.1 eV per atom above the lowest, with another gap and another ranking of the magnetic orders.", "The ground state's moments on neptunium are the spins alone, without the orbital moments that spin–orbit coupling brings. The real moments on neptunium, and their order, may be quite different, or they may vanish.", "r²SCAN puts the filled 5f levels of neptunium too high and the empty ones too low, so the real gap may be much wider than r²SCAN's.", "With spin–orbit coupling a gap in r²SCAN+rVV10 is usually too narrow, so it needn't be nearer the real one than the gap without.", "r²SCAN+rVV10 can choose the wrong magnetic order, or give one to a crystal that really has none."], "caution": "Some of these results are doubtful; see the notes after them.", "values": {"electron_mass_mₑ": 9.0, "electron_masses_by_direction_mₑ": {"along b": 3.3, "at 3° from c": 36, "at 3° from the normal to the bc plane": "over 50"}, "electron_density_of_states_mass_mₑ": 8.7, "effective_density_of_conduction_states_at_300_K_per_cm3": 6.4e+20, "distance_to_the_next_conduction_band_of_its_spin_eV": 0.05, "hole_mass_mₑ": 3.1, "hole_masses_by_direction_mₑ": {"along c": 1.3, "along b": 5.3, "normal to the bc plane": "over 50"}, "hole_density_of_states_mass_mₑ": 5.1, "effective_density_of_valence_states_at_300_K_per_cm3": 2.9e+20, "distance_to_the_next_valence_band_of_its_spin_eV": 0.02}, "structure": {"cell": {"a": 9.508, "b": 4.497, "c": 9.644, "beta": 108.45}, "sites": [["Cs", "2e", 0.175, 0.25, 0.2931], ["Np", "2e", 0.3508, 0.25, 0.8079], ["Te", "2e", 0.5978, 0.25, 0.377], ["Te", "2e", 0.6915, 0.25, 0.9868], ["Cl", "2e", 0.0703, 0.25, 0.6606]], "relaxed_in": "r²SCAN+rVV10", "starting_structure": "a calculated one from the Alexandria database"}, "ground_state": {"method": "r²SCAN+rVV10", "program": "dft", "energy_above_hull_meV_per_atom": 116, "magnetic_order": "antiferromagnetic"}, "notes_on_the_results": {"notes": ["Electrons: 3.29 mₑ along b, 36.5 at 3° from c and 260 at 3° from the normal to the bc plane, with a harmonic mean of 8.95. Their density-of-states mass, with all bands and valleys, is 8.70 mₑ. At the edge's own wavevector, the next band of its spin lies 0.12 eV higher. Among the states within 0.1 eV of the edge, that vertical distance falls to about 0.05 eV.", "Holes: 1.33 mₑ along c, 5.31 along b and 65 normal to the bc plane, with a harmonic mean of 3.14. Their density-of-states mass, with all bands and valleys, is 5.12 mₑ. At the edge's own wavevector, the next band of its spin lies 0.09 eV lower. Among the states within 0.1 eV of the edge, that vertical distance falls to about 0.02 eV.", "The gap of these bands, 0.80 eV, is well under HSE06's, 1.40, so their edges may be other states than the real ones, or have other shapes.", "The magnetic cell is twice as large as the crystal's primitive cell. That folds the bands, so the next band can be the same one, brought from another wavevector.", "The remaining notes are on the crystal's structure and ground state.", "The crystal's relaxation moved far from the starting structure."], "on_the_method": {"known_error": "We have no test on magnets or on bands as narrow as its electrons' and holes', whose masses depend strongly on the functional, and whose real carriers often hop as small polarons."}}, "run_times": {"this_property": ["r²SCAN+rVV10 single point with band energies, 6 runs (20 atoms, 64 k-points, spin-polarised): from 7.0 min (bands at 42 k-points) to 11 min (bands at 320 k-points) on 32 vCPUs (AMD EPYC), summing to 53 min.", "BoltzTraP2, band interpolation and Boltzmann transport (20 atoms, 26 bands, 558 irreducible k-points): 6 s on 4 vCPUs (AMD EPYC).", "r²SCAN+rVV10 single point with band energies, with its SCF unconverged (20 atoms, 64 k-points, bands at 320 k-points, spin-polarised): 6.2 min on 16 vCPUs (AMD EPYC).", "Together these used 30 vCPU-hours."]}}